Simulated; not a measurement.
{"formula": "LaCuMgFeO6", "space_group": "Pc", "property": "magnetic ground state among collinear orders", "method": {"name": "r²SCAN+U (U = 3 eV on Cu and 2.5 eV on Fe)", "program": "dft", "known_error": "On oxides and halides with a U in our tests, it told rightly whether a magnet has a net moment or is an antiferromagnet in 158 of 184, missed measured ordered moments by 0.3 μB on average, and gave an order to 10 of 11 that really have none. Its competing phases and elements may have used one too. Put on one zero, their energies agreed within 0.13 meV per atom in nine of ten, but about one magnetic run in fifty ended in another state."}, "notes": ["The moments are spins alone, and a site's is that within a sphere whose radius is about 0.4 of its atom's shortest bond.", "A label such as O3 counts that element's sites, in the structure's order.", "In our tests on oxides, the gap in r²SCAN with a U missed measured ones by 0.5 eV on average, and was about as often too wide as too narrow."], "caution": "Some of these results are doubtful; see the notes after them.", "structure": {"cell": {"a": 5.143, "b": 5.309, "c": 9.453, "beta": 120.58}, "sites": [["La", "2a", 0, 0.2097, 0], ["Cu", "2a", 0.2459, 0.2439, 0.7507], ["Mg", "2a", 0.4321, 0.3075, 0.4881], ["Fe", "2a", 0.7248, 0.2604, 0.2486], ["O", "2a", 0.0445, 0.4775, 0.8132], ["O", "2a", 0.0978, 0.0453, 0.3038], ["O", "2a", 0.3949, 0.5008, 0.1833], ["O", "2a", 0.4608, 0.0467, 0.6779], ["O", "2a", 0.5896, 0.2958, 0.0316], ["O", "2a", 0.7957, 0.2382, 0.4566]], "relaxed_in": "r²SCAN+U (U = 3 eV on Cu and 2.5 eV on Fe)", "starting_structure": "a calculated one from the Alexandria database"}, "values": {"magnetic_order": "antiferromagnetic", "kind_of_order_is_decided_in_this_method": true, "net_moment_μB_per_formula_unit": 0.0, "site_moments_μB": {"Fe": [3.23, -3.23], "O3": [0.03, -0.03], "O6": [0.05, -0.05]}, "list_of_orders": [{"order": "the ground state's order (spins opposed in all of the Fe–Fe pairs at 5.14 Å, none at 5.31 Å and all at 5.37 Å)", "energy_meV_per_magnetic_atom": -6.2}, {"order": "spins opposed in all of the Fe–Fe pairs at 5.14 Å, all at 5.31 Å and all at 5.37 Å", "energy_meV_per_magnetic_atom": -2.7}, {"order": "parallel spins", "energy_meV_per_magnetic_atom": 0}, {"order": "spins opposed in all of the Fe–Fe pairs at 5.14 Å, none at 5.31 Å and none at 5.37 Å", "energy_meV_per_magnetic_atom": 2.7}]}, "ground_state": {"method": "r²SCAN+U", "program": "dft", "energy_above_hull_meV_per_atom": 141}, "notes_on_the_results": {"notes": ["By their coarse meshes of k-points, the list's energies can be several meV off.", "Spins are opposed in all of the Fe–Fe pairs at 5.14 Å and in none at 5.31 Å. The spins form alternating (1 0 −2) layers, 4.3 Å apart.", "This is the lowest state found from 19 collinear starts. The list's distances and energies, per Fe, are from rougher runs with fewer k-points, on the structure relaxed from parallel spins. With the two compared states relaxed and with the full k-points, this state lies 9.3 meV per Fe below parallel spins. The list leaves out further states, from +3.7 up. In the list, the states at −2.7 and 0 are metals.", "The electrons with a U may settle in several states, and this is the lowest that a search found in this cell."]}}